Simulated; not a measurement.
{"formula": "ZnBeSe2", "space_group": "Pmc2_1", "property": "surface energy and band edges", "of": {"face": "(1 1 0)", "termination": "ZnBeSe2, with ZnBeSe2 at 1.09 Å beneath it as cut"}, "method": {"name": "r²SCAN on a slab, with HSE06 for the band edges that are marked so", "program": "dft", "known_error": "In our tests on ten faces, ionisation energies were on average 0.4 eV off in HSE06 and 0.8 in r²SCAN, and up to 1.1 and 1.7 too low (MgO), and seven faces' affinities 0.3 and 0.4 eV off on average, and up to 0.9 and 1.2; the surface energy is untested."}, "notes": ["The cut breaks 4.2 Be–Se (2.27 Å) and 4.2 Zn–Se (2.43 Å) bonds per nm², for the two new faces together.", "The slab is bare and stoichiometric. A learned potential (PET-OMat) chose its cut and starting positions, from which r²SCAN relaxed it, with its middle held. A reconstruction may have been missed.", "The remaining notes are on the crystal's structure and ground state.", "The gap in r²SCAN is typically 20 to 30% too narrow, by our tests."], "structure": {"cell": {"a": 3.802, "b": 6.64, "c": 6.288}, "sites": [["Zn", "2a", 0, 0.171, 0], ["Be", "2b", 0.5, 0.3395, 0.4964], ["Se", "2a", 0, 0.1822, 0.3883], ["Se", "2b", 0.5, 0.3525, 0.8543]], "relaxed_in": "r²SCAN", "starting_structure": "a calculated one from the Alexandria database", "slab": {"atoms": 48, "thickness_A": 19.8, "surface_cell": {"a": 6.29, "b": 7.65, "gamma": 90.0}}}, "values": {"surface_energy_J_per_m2": 0.4, "ionisation_energy_eV": 5.9, "electron_affinity_eV": 2.92, "ionisation_energy_hse06_eV": 6.21, "electron_affinity_hse06_eV": 2.74, "gap_at_face_eV": 2.98, "tensile_surface_stress_averaged_over_directions_N_per_m": 0.3, "outer_atoms_move_out_from_slab_middle_A": {"Se": {"least": 0.08, "greatest": 0.18}, "Be": -0.56, "Zn": -0.48}}, "ground_state": {"method": "r²SCAN", "program": "dft", "energy_above_hull_meV_per_atom": 23, "magnetic_order": "none"}, "run_times": {"this_property": ["The learned potential PET-OMat, first guess at the structure, which DFT may not use (8 atoms): 8 s on 4 vCPUs (AMD EPYC).", "The learned potential PET-OMat, screening and relaxations of candidate slabs, 3 runs (at most 128 atoms): from 19 s (1 face) to 3.9 min (13 faces) on 16 vCPUs, summing to 4.7 min.", "r²SCAN single point, 3 runs (cell with vacuum): from 14 s to 40 s (both of those: 40 atoms, 16 k-points) on 16 vCPUs, summing to 90 s.", "r²SCAN single point, 13 runs: from 11 s (8 atoms, 112 k-points) to 68 s (24 atoms, 16 k-points, cell with vacuum) on 4 vCPUs (Intel Xeon), summing to 7.5 min.", "r²SCAN relaxation in a fixed cell, 6 runs (cell with vacuum): from 15 s (24 atoms, 15 k-points, 4 steps) to 31 s (48 atoms, 9 k-points, 6 steps) on 16 vCPUs (Intel Xeon), summing to 2.5 min.", "r²SCAN relaxation in a fixed cell, 2 runs (16 atoms, 15 k-points, cell with vacuum, 4 steps): 28 to 36 s each on 4 vCPUs (Intel Xeon).", "r²SCAN single point with band energies, 4 runs (cell with vacuum): from 29 s (24 atoms, 24 k-points, bands at 26 k-points) to 89 s (48 atoms, 12 k-points, bands at 16 k-points) on 16 vCPUs (Intel Xeon), summing to 4.0 min.", "r²SCAN single point with band energies (8 atoms, 54 k-points, bands at 1 k-point): 8 s on 4 vCPUs (Intel Xeon).", "HSE06 single point with band energies (8 atoms, 54 k-points, bands at 3 k-points): 13 s on 16 vCPUs (Intel Xeon).", "HSE06 single point, 4 runs (cell with vacuum): from 10 s (24 atoms, 4 k-points) to 59 s (32 atoms, 4 k-points) on 16 vCPUs, summing to 2.6 min.", "Together these used 4.7 vCPU-hours.", "These runs were for 4 cuts of its faces together."]}}